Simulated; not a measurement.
{"series": "ZrO2 with 2n In on cation sites and n anion vacancies, in a cell of 32 formula units, stress-free", "what_changes": "the number n", "about": "These values are gathered from the members' own records, and the series may have further members that aren't given here. A pair of members is compared in the methods that have both. The methods disagree on it if two put it in opposite orders, each by more than any stated margin, and it's otherwise too close to tell if one is within that margin. Signs are counted likewise. A percentage is null where the mean size is within the margin. Agreement between methods doesn't show that they're right.", "quantities": [{"quantity": "the monoclinic (P2₁/c) phase's energy over the polar phase's, in meV per formula unit", "methods_and_checks": ["DFT, from structures that the learned potential PET-MAD proposed. Each semilocal functional has its own relaxations, and any other method is a single point on those of r²SCAN+rVV10. The nearest checks against measurements follow, for r²SCAN+rVV10. The tetragonal phase's energy over the monoclinic's at 0 K, against the heats of that change in hot HfO2 and ZrO2: 28% too high on 2 values (mark 30%); the change is 98% off. This missed our marks. Whether the dopants with which one lab found a high remanent polarisation (Y, La, Sr, Ba, Nd, Sm and Er) favour polar over monoclinic HfO2, at 6.25%, more than those with a low one (Al, Ga, In, Mg, Co and Ni): 42 of 42 pairs go the right way. This met our marks. The order within either group wasn't tested. Which way HfO2's phases move with more Y, Sr, Ba, Mg or Ce, against experiment: 5 of 6 go the right way. This met our marks. The wrong one is Mg's."], "members": [{"member": "n = 0 (Zr32O64)", "r²SCAN+rVV10": -34.2, "r²SCAN": -50.4, "PBEsol": -52.7, "LDA": -39.5, "HSE06": -62.7, "RPA@r²SCAN": -39.3}, {"member": "n = 1 (Zr30In2O63)", "r²SCAN+rVV10": -32.4, "r²SCAN": -47.9, "PBEsol": -48.5, "LDA": -35.7, "HSE06": -60.2}, {"member": "n = 2 (Zr28In4O62)", "r²SCAN": -46.6, "PBEsol": -46.8, "LDA": -32.8, "HSE06": -61.4}]}, {"quantity": "the tetragonal (P4₂/nmc) phase's energy over the polar phase's, in meV per formula unit", "methods_and_checks": ["DFT, from structures that the learned potential PET-MAD proposed. Each semilocal functional has its own relaxations, and any other method is a single point on those of r²SCAN+rVV10. The nearest checks against measurements follow, for r²SCAN+rVV10. The tetragonal phase's energy over the monoclinic's at 0 K, against the heats of that change in hot HfO2 and ZrO2: 28% too high on 2 values (mark 30%); the change is 98% off. This missed our marks. Whether the dopants with which one lab found a high remanent polarisation (Y, La, Sr, Ba, Nd, Sm and Er) favour polar over monoclinic HfO2, at 6.25%, more than those with a low one (Al, Ga, In, Mg, Co and Ni): 42 of 42 pairs go the right way. This met our marks. The order within either group wasn't tested. Which way HfO2's phases move with more Y, Sr, Ba, Mg or Ce, against experiment: 5 of 6 go the right way. This met our marks. The wrong one is Mg's."], "members": [{"member": "n = 0 (Zr32O64)", "r²SCAN+rVV10": 26.8, "r²SCAN": 30.4, "PBEsol": 26.0, "LDA": 10.1, "HSE06": 31.7, "RPA@r²SCAN": 24.3}, {"member": "n = 1 (Zr30In2O63)", "r²SCAN+rVV10": 12.4, "r²SCAN": 17.6, "PBEsol": 12.8, "LDA": -3.7, "HSE06": 19.2}, {"member": "n = 2 (Zr28In4O62)", "r²SCAN": -3.5, "PBEsol": -8.7, "LDA": -25.7, "HSE06": -1.6}]}, {"quantity": "the polar phase's gap, in eV", "methods_and_checks": ["DFT, from structures that the learned potential PET-MAD proposed. Each semilocal functional has its own relaxations, and any other method is a single point on those of r²SCAN+rVV10. The gap counts a defect's level. The nearest checks against measurements follow. The HSE06 gap, against a film of Hf0.5Zr0.5O2: 6% too high on 1 value (mark 10%). This met our marks."], "members": [{"member": "n = 0 (Zr32O64)", "r²SCAN+rVV10": 4.4, "r²SCAN": 4.4, "PBEsol": 3.87, "LDA": 3.9, "HSE06": 5.52, "G₀W₀@r²SCAN": 5.76}, {"member": "n = 1 (Zr30In2O63)", "r²SCAN+rVV10": 3.84, "r²SCAN": 3.9, "PBEsol": 3.41, "LDA": 3.4, "HSE06": 4.95}, {"member": "n = 2 (Zr28In4O62)", "r²SCAN+rVV10": 3.86, "r²SCAN": 3.9, "PBEsol": 3.33, "LDA": 3.35, "HSE06": 4.93}], "agreement": {"margin": 0.03, "all methods": {"on_each_member's_sign": {"agree": 3, "disagree": 0}, "on_each_pair's_order": {"agree": 2, "disagree": 0, "too_close_to_tell": 1}}, "r²SCAN against r²SCAN+rVV10": {"on_each_member's_sign": {"agree": 3, "disagree": 0}, "on_each_pair's_order": {"agree": 2, "disagree": 0, "too_close_to_tell": 1}, "mean_difference": 0.0333, "mean_absolute_difference_as_percent_of_the_mean_size": 0.8, "mean_absolute_difference_in_changes_between_members_as_percent_of_their_mean_size": 10.7}, "PBEsol against r²SCAN+rVV10": {"on_each_member's_sign": {"agree": 3, "disagree": 0}, "on_each_pair's_order": {"agree": 2, "disagree": 0, "too_close_to_tell": 1}, "mean_difference": -0.497, "mean_absolute_difference_as_percent_of_the_mean_size": 12.3, "mean_absolute_difference_in_changes_between_members_as_percent_of_their_mean_size": 17.9}, "LDA against r²SCAN+rVV10": {"on_each_member's_sign": {"agree": 3, "disagree": 0}, "on_each_pair's_order": {"agree": 2, "disagree": 0, "too_close_to_tell": 1}, "mean_difference": -0.483, "mean_absolute_difference_as_percent_of_the_mean_size": 12.0, "mean_absolute_difference_in_changes_between_members_as_percent_of_their_mean_size": 12.5}, "HSE06 against r²SCAN+rVV10": {"on_each_member's_sign": {"agree": 3, "disagree": 0}, "on_each_pair's_order": {"agree": 2, "disagree": 0, "too_close_to_tell": 1}, "mean_difference": 1.1, "mean_absolute_difference_as_percent_of_the_mean_size": 27.3, "mean_absolute_difference_in_changes_between_members_as_percent_of_their_mean_size": 8.9}}}, {"quantity": "the barrier to uniform reversal by the tetragonal structure, in meV per formula unit", "methods_and_checks": ["DFT, from structures that the learned potential PET-MAD proposed. Each semilocal functional has its own relaxations, and any other method is a single point on those of r²SCAN+rVV10. A barrier is its top over the starting state, so it leaves out the larger climb from any lower structure on the way. Barriers have no measured values. The nearest checks against measurements follow, for r²SCAN+rVV10. The steepest slope of a uniform reversal's energy against its polarisation, on the route where it's least, against the coercive fields along c of (111) HfO2 films with Ce, Y or Zr: 7.7 times as large on 5 values (mark 50%). This missed our marks. Films switch by nuclei and moving walls."], "members": [{"member": "n = 0 (Zr32O64)", "r²SCAN+rVV10": 42.2, "r²SCAN": 40.8, "PBEsol": 41.5, "LDA": 39.0, "HSE06": 41.1, "RPA@r²SCAN": 45.6}, {"member": "n = 1 (Zr30In2O63)", "r²SCAN+rVV10": 30.0, "PBEsol": 29.9, "LDA": 26.4, "HSE06": 30.3}, {"member": "n = 2 (Zr28In4O62)", "note": "Its own record lists a doubt. In LDA, the reversed state of the route by the tetragonal structure relaxed to a structure nearer to the tetragonal phase.", "r²SCAN+rVV10": 28.8, "r²SCAN": 28.6, "PBEsol": 30.7, "HSE06": 29.4}]}, {"quantity": "the barrier to uniform reversal across the cation planes, in meV per formula unit", "methods_and_checks": ["DFT, from structures that the learned potential PET-MAD proposed. Each semilocal functional has its own relaxations, and any other method is a single point on those of r²SCAN+rVV10. A barrier is its top over the starting state, so it leaves out the larger climb from any lower structure on the way. Barriers have no measured values. The nearest checks against measurements follow, for r²SCAN+rVV10. The steepest slope of a uniform reversal's energy against its polarisation, on the route where it's least, against the coercive fields along c of (111) HfO2 films with Ce, Y or Zr: 7.7 times as large on 5 values (mark 50%). This missed our marks. Films switch by nuclei and moving walls."], "members": [{"member": "n = 0 (Zr32O64)", "r²SCAN+rVV10": 129.1, "r²SCAN": 142.4, "PBEsol": 134.8, "LDA": 130.7, "HSE06": 163.8, "RPA@r²SCAN": 144.0}, {"member": "n = 1 (Zr30In2O63)", "r²SCAN+rVV10": 145.5, "r²SCAN": 155.3, "PBEsol": 147.4, "LDA": 147.2, "HSE06": 174.3}, {"member": "n = 2 (Zr28In4O62)", "r²SCAN+rVV10": 132.0, "r²SCAN": 140.5, "PBEsol": 131.0, "LDA": 132.0, "HSE06": 155.8}], "agreement": {"margin": 2.0, "all methods": {"on_each_member's_sign": {"agree": 3, "disagree": 0}, "on_each_pair's_order": {"agree": 2, "disagree": 1}}, "r²SCAN against r²SCAN+rVV10": {"on_each_member's_sign": {"agree": 3, "disagree": 0}, "on_each_pair's_order": {"agree": 2, "disagree": 0, "too_close_to_tell": 1}, "mean_difference": 10.5, "mean_absolute_difference_as_percent_of_the_mean_size": 7.8, "mean_absolute_difference_in_changes_between_members_as_percent_of_their_mean_size": 29.3}, "PBEsol against r²SCAN+rVV10": {"on_each_member's_sign": {"agree": 3, "disagree": 0}, "on_each_pair's_order": {"agree": 2, "disagree": 1}, "mean_difference": 2.2, "mean_absolute_difference_as_percent_of_the_mean_size": 2.1, "mean_absolute_difference_in_changes_between_members_as_percent_of_their_mean_size": 40.9}, "LDA against r²SCAN+rVV10": {"on_each_member's_sign": {"agree": 3, "disagree": 0}, "on_each_pair's_order": {"agree": 2, "disagree": 0, "too_close_to_tell": 1}, "mean_difference": 1.1, "mean_absolute_difference_as_percent_of_the_mean_size": 0.8, "mean_absolute_difference_in_changes_between_members_as_percent_of_their_mean_size": 10.4}, "HSE06 against r²SCAN+rVV10": {"on_each_member's_sign": {"agree": 3, "disagree": 0}, "on_each_pair's_order": {"agree": 2, "disagree": 1}, "mean_difference": 29.1, "mean_absolute_difference_as_percent_of_the_mean_size": 21.5, "mean_absolute_difference_in_changes_between_members_as_percent_of_their_mean_size": 66.5}}}, {"quantity": "the barrier on the lowest free path found, in meV per formula unit", "methods_and_checks": ["DFT, from structures that the learned potential PET-MAD proposed. Each semilocal functional has its own relaxations, and any other method is a single point on those of r²SCAN+rVV10. A barrier is its top over the starting state, so it leaves out the larger climb from any lower structure on the way. On a free path the rows of atoms needn't reverse in step, so its barrier depends on the cell's size. The main method is r²SCAN+rVV10. The other methods have only the saddle that is highest in the main one. Barriers have no measured values. The nearest checks against measurements follow, for r²SCAN+rVV10. The steepest slope of a uniform reversal's energy against its polarisation, on the route where it's least, against the coercive fields along c of (111) HfO2 films with Ce, Y or Zr: 7.7 times as large on 5 values (mark 50%). This missed our marks. Films switch by nuclei and moving walls."], "members": [{"member": "n = 0 (Zr32O64)", "note": "Its rows are in step at its top.", "r²SCAN+rVV10": 42.2, "r²SCAN": 40.8, "PBEsol": 41.6, "LDA": 38.3, "HSE06": 40.9}, {"member": "n = 1 (Zr30In2O63)", "r²SCAN+rVV10": 28.9, "r²SCAN": 29.3, "PBEsol": 28.7, "LDA": 24.5, "HSE06": 29.5}, {"member": "n = 2 (Zr28In4O62)", "r²SCAN+rVV10": 26.9, "r²SCAN": 26.5, "PBEsol": 28.4, "LDA": 29.3, "HSE06": 27.7}], "agreement": {"margin": 2.0, "all methods": {"on_each_member's_sign": {"agree": 3, "disagree": 0}, "on_each_pair's_order": {"agree": 2, "disagree": 1}}, "r²SCAN against r²SCAN+rVV10": {"on_each_member's_sign": {"agree": 3, "disagree": 0}, "on_each_pair's_order": {"agree": 2, "disagree": 0, "too_close_to_tell": 1}, "mean_difference": -0.467, "mean_absolute_difference_as_percent_of_the_mean_size": 2.2, "mean_absolute_difference_in_changes_between_members_as_percent_of_their_mean_size": 11.8}, "PBEsol against r²SCAN+rVV10": {"on_each_member's_sign": {"agree": 3, "disagree": 0}, "on_each_pair's_order": {"agree": 2, "disagree": 0, "too_close_to_tell": 1}, "mean_difference": 0.233, "mean_absolute_difference_as_percent_of_the_mean_size": 2.3, "mean_absolute_difference_in_changes_between_members_as_percent_of_their_mean_size": 13.7}, "LDA against r²SCAN+rVV10": {"on_each_member's_sign": {"agree": 3, "disagree": 0}, "on_each_pair's_order": {"agree": 2, "disagree": 0, "too_close_to_tell": 1}, "mean_difference": -1.97, "mean_absolute_difference_as_percent_of_the_mean_size": 10.9, "mean_absolute_difference_in_changes_between_members_as_percent_of_their_mean_size": 44.4}, "HSE06 against r²SCAN+rVV10": {"on_each_member's_sign": {"agree": 3, "disagree": 0}, "on_each_pair's_order": {"agree": 2, "disagree": 0, "too_close_to_tell": 1}, "mean_difference": 0.0333, "mean_absolute_difference_as_percent_of_the_mean_size": 2.8, "mean_absolute_difference_in_changes_between_members_as_percent_of_their_mean_size": 13.7}}}, {"quantity": "the polarisation that reverses by the tetragonal structure, in μC/cm²", "methods_and_checks": ["DFT, from structures that the learned potential PET-MAD proposed. Each semilocal functional has its own relaxations, and any other method is a single point on those of r²SCAN+rVV10. The nearest checks against measurements follow, for r²SCAN+rVV10. The polarisation by the tetragonal route, against spontaneous ones inferred from Y-doped HfO2 films: 12% off on 3 values (mark 20%). This met our marks. That polarisation, against √3 times the remanent one of (111) HfO2 films with Ce, Y or Zr: 2.1 times as large on 5 values (mark 20%); the changes are 46% off; 2 of 2 go the right way. This missed our marks. A remanent value counts only the part of a film that is polar and switches."], "members": [{"member": "n = 0 (Zr32O64)", "r²SCAN+rVV10": 53.7, "r²SCAN": 51.7, "PBEsol": 54.5, "LDA": 56.4}, {"member": "n = 1 (Zr30In2O63)", "r²SCAN+rVV10": 49.5, "r²SCAN": 47.7, "PBEsol": 50.2, "LDA": 51.9}, {"member": "n = 2 (Zr28In4O62)", "note": "Its own record lists a doubt. In LDA, the reversed state of the route by the tetragonal structure relaxed to a structure nearer to the tetragonal phase.", "r²SCAN+rVV10": 40.4, "r²SCAN": 38.7, "PBEsol": 41.5}], "agreement": {"margin": 0.3, "all methods": {"on_each_member's_sign": {"agree": 3, "disagree": 0}, "on_each_pair's_order": {"agree": 3, "disagree": 0}}, "r²SCAN against r²SCAN+rVV10": {"on_each_member's_sign": {"agree": 3, "disagree": 0}, "on_each_pair's_order": {"agree": 3, "disagree": 0}, "mean_difference": -1.83, "mean_absolute_difference_as_percent_of_the_mean_size": 3.8, "mean_absolute_difference_in_changes_between_members_as_percent_of_their_mean_size": 2.3}, "PBEsol against r²SCAN+rVV10": {"on_each_member's_sign": {"agree": 3, "disagree": 0}, "on_each_pair's_order": {"agree": 3, "disagree": 0}, "mean_difference": 0.867, "mean_absolute_difference_as_percent_of_the_mean_size": 1.8, "mean_absolute_difference_in_changes_between_members_as_percent_of_their_mean_size": 3.0}, "LDA against r²SCAN+rVV10": {"on_each_member's_sign": {"agree": 2, "disagree": 0}, "on_each_pair's_order": {"agree": 1, "disagree": 0}, "mean_difference": 2.55, "mean_absolute_difference_as_percent_of_the_mean_size": 4.9, "mean_absolute_difference_in_changes_between_members_as_percent_of_their_mean_size": 7.1}}}, {"quantity": "the polarisation that reverses across the cation planes, in μC/cm²", "methods_and_checks": ["DFT, from structures that the learned potential PET-MAD proposed. Each semilocal functional has its own relaxations, and any other method is a single point on those of r²SCAN+rVV10. The nearest checks against measurements follow, for r²SCAN+rVV10. The polarisation by the tetragonal route, against spontaneous ones inferred from Y-doped HfO2 films: 12% off on 3 values (mark 20%). This met our marks. That polarisation, against √3 times the remanent one of (111) HfO2 films with Ce, Y or Zr: 2.1 times as large on 5 values (mark 20%); the changes are 46% off; 2 of 2 go the right way. This missed our marks. A remanent value counts only the part of a film that is polar and switches."], "members": [{"member": "n = 0 (Zr32O64)", "r²SCAN+rVV10": 66.5, "r²SCAN": 67.8, "PBEsol": 66.2, "LDA": 66.1}, {"member": "n = 1 (Zr30In2O63)", "r²SCAN+rVV10": 67.2, "r²SCAN": 68.4, "PBEsol": 67.0, "LDA": 67.2}, {"member": "n = 2 (Zr28In4O62)", "r²SCAN+rVV10": 68.8, "r²SCAN": 70.0, "PBEsol": 68.5, "LDA": 68.9}], "agreement": {"margin": 0.3, "all methods": {"on_each_member's_sign": {"agree": 3, "disagree": 0}, "on_each_pair's_order": {"agree": 3, "disagree": 0}}, "r²SCAN against r²SCAN+rVV10": {"on_each_member's_sign": {"agree": 3, "disagree": 0}, "on_each_pair's_order": {"agree": 3, "disagree": 0}, "mean_difference": 1.23, "mean_absolute_difference_as_percent_of_the_mean_size": 1.8, "mean_absolute_difference_in_changes_between_members_as_percent_of_their_mean_size": 4.3}, "PBEsol against r²SCAN+rVV10": {"on_each_member's_sign": {"agree": 3, "disagree": 0}, "on_each_pair's_order": {"agree": 3, "disagree": 0}, "mean_difference": -0.267, "mean_absolute_difference_as_percent_of_the_mean_size": 0.4, "mean_absolute_difference_in_changes_between_members_as_percent_of_their_mean_size": 4.3}, "LDA against r²SCAN+rVV10": {"on_each_member's_sign": {"agree": 3, "disagree": 0}, "on_each_pair's_order": {"agree": 3, "disagree": 0}, "mean_difference": -0.1, "mean_absolute_difference_as_percent_of_the_mean_size": 0.2, "mean_absolute_difference_in_changes_between_members_as_percent_of_their_mean_size": 21.7}}}]}